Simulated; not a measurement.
{"formula": "RbCdGeAs2", "space_group": "P-1", "property": "Bader charges", "method": {"name": "r²SCAN+rVV10, with Bader's analysis of the density", "program": "our DFT code", "known_error": "In our tests on over 100 crystals, our DFT code's and VASP's mean charges of an element differed by 0.01 e in the median, and by about 0.3 e at most, in perchlorates, where our DFT code's match a calculation with all the electrons."}, "notes": ["Sites are numbered by element in the order of the structure's list, and are given only where an element's atoms differ by 0.05 e or more.", "A Bader charge is not an oxidation state: in a salt it's usually smaller, and in an alloy it also counts how the atoms share the space.", "Our own script averages the atoms' charges, and gives any maximum of the density on a bond between two like atoms of a non-metal or metalloid to those atoms."], "caution": "The crystal's structure or ground state is in some doubt; see the notes after the results.", "values": {"mean_charges_e": {"Rb": 0.78, "Cd": 0.44, "Ge": 0.34, "As": -0.78}, "charges_of_unlike_sites_e": {"As1": -0.7, "As2": -0.81, "As3": -0.75, "As4": -0.85}, "mean_basin_volumes_Å3": {"Rb": 28.1, "Cd": 22.3, "Ge": 19.0, "As": 33.5}}, "structure": {"cell": {"a": 8.245, "b": 8.446, "c": 8.75, "alpha": 71.27, "beta": 75.53, "gamma": 73.67}, "sites": [["Rb", "2i", 0.0472, 0.2281, 0.1783], ["Rb", "2i", 0.0604, 0.1947, 0.6876], ["Cd", "2i", 0.4726, 0.8259, 0.6686], ["Cd", "2i", 0.4947, 0.8984, 0.1863], ["Ge", "2i", 0.3455, 0.5513, 0.5254], ["Ge", "2i", 0.4562, 0.5858, 0.0989], ["As", "2i", 0.2608, 0.445, 0.3308], ["As", "2i", 0.2677, 0.8674, 0.4637], ["As", "2i", 0.2795, 0.4088, 0.8172], ["As", "2i", 0.3008, 0.8715, 0.966]], "relaxed_in": "r²SCAN+rVV10", "starting_structure": "a measured one from the Crystallography Open Database"}, "ground_state": {"method": "r²SCAN+rVV10", "program": "our DFT code", "energy_above_hull_meV_per_atom": 0, "magnetic_order": "none"}, "notes_on_the_results": {"notes": ["The remaining notes are on the crystal's structure and ground state.", "At its size, the gap in r²SCAN+rVV10 is typically 20 to 40% too narrow, by our tests, and can be under half the real one."]}, "run_times": {"this_property": ["Our DFT code, r²SCAN+rVV10 single point with Bader charges (20 atoms, 80 k-points): 40 s on 16 vCPUs (AMD EPYC)."]}}